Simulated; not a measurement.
{"material": "amorphous SiO₂/largely crystalline HfO₂ with an oxide layer of 75% Sr and 25% Ca", "family": "dipole layers between amorphous silica and largely crystalline hafnia", "design": {"dopant": "Sr", "codopant": "Ca", "share": 25}, "added_cations_1e14_per_cm2": {"Ca": 1.81, "Sr": 5.44}, "method": "Learned potentials made this structure. NEP89 quenched the two films, and PET-MAD relaxed them, and then, with every mass set to 25 u, melted the middle of the stack at 5000 K, held it at 3200 K for 4.5 ps, cooled it to 1400 K in 9 ps and then to 100 K, and relaxed it. r²SCAN at 500 eV (PAW, Γ point, dipole correction) then relaxed it for up to 12 steps, towards 0.12 eV/Å. Atoms tagged 0 stayed where the potentials put them, and those tagged 2 moved as one body. The undoped stacks' and crystalline oxides' values were calculated beforehand in the DFT code, with the same PAW files. A threshold shift is the vacuum step of a blank, which is the same stack with a layer of HfO₂, less this stack's.", "check_against_measurements": "This method missed its check: for six elements, differences between mean shifts were 0.32 V off, where 0.25 was allowed and predicting no change gives 0.44. That supports a large change's direction, and not its size. The other quantities are unchecked. No measured shift was compared for Ca. Measured with Sr alone, in other stacks: the most negative of five caps of unknown dose (Kirsch et al., Applied Physics Letters, 2008), whose shifts were 0.25 to 0.6 V in size (Sivasubramani et al., VLSI Symposium 2007).", "limits": "There is no silicon channel, gate metal or fixed charge, and the layer was put at the interface by hand. The potentials have no explicit long-range electrostatics. PET-MAD's energies favour large dipoles more than r²SCAN's do, so it probably exaggerates differences between layers. The slab's free faces can set its gap. The melt's height is fixed by an assumed volume for each oxide, which the added thickness mostly repeats.", "note": "This is one small glass. Its step scatters from glass to glass by 0.6 to 1.2 V, depending on the layer, so only the mean of many is a prediction. A state's shares are as the DFT code divides it among the atoms, and another division would give other shares.", "zero_of_the_shifts": "The blank only adds HfO₂ to HfO₂, which should shift nothing, yet its vacuum step lies 0.26 ± 0.05 V from that of the stack with no layer, for an unknown cause. So the zero of these shifts is unsure by about that much, and those from the blank were mostly more negative than the measured ones.", "threshold_shift_of_all_cells_V": {"mean": -1.085, "standard_error": 0.088, "cells": 127, "mean_from_the_stack_with_no_layer": -0.816}, "r2SCAN": {"vacuum_step_hafnia_less_silica_eV": -0.715, "slab_gap_eV": 4.007, "highest_filled_state_shares": {"Si": 0.0, "O": 0.94, "Hf": 0.05, "Ca": 0.0, "Sr": 0.01}, "lowest_empty_state_shares": {"Si": 0.13, "O": 0.64, "Hf": 0.07, "Ca": 0.03, "Sr": 0.13}, "threshold_shift_V": -0.678, "largest_force_left_eV_per_angstrom": 0.12, "dopants": {"Ca": {"effective_coordination_number": 4.37, "oxygen_bond_angstrom": 2.336, "share_of_its_oxygens_on_Si": 0.25, "share_of_its_oxygens_on_Hf": 0.75}, "Sr": {"effective_coordination_number": 5.01, "oxygen_bond_angstrom": 2.473, "share_of_its_oxygens_on_Si": 0.2, "share_of_its_oxygens_on_Hf": 0.8}}, "Si_O_Si_bridges": 47, "oxygens_on_one_Si": 3, "O_O_bonds": 0}, "structure_from_the_learned_potentials": {"cell_angstrom": [10.5, 10.5, 29.0], "elements": "Si O O O O O O O O O Si Si O Si O O O O O Si O O Si Si Si O O Si O O O O O Si Si Si Si O O O Si O Si O O Si O Si O O O O O O O Si Si O O Si O Si Si O O Si O O O O O Si Hf Hf O Hf Hf O O O Hf O Hf O O O O O O O O O O O Hf Hf O O O O O O O O O O O Hf O O O Hf O Hf Hf O Hf O O Hf O Hf Hf O O Hf O O Hf O O Hf Hf O Hf O O O Hf O Hf O O Hf O Ca O Sr Sr O O Sr Ca O O Sr O Sr O Sr", "tags": "0100100000001111101000011001101000111101010101101010101100100110000111101112121222122222222111221122211212211212121112121222111221112121111212211111111111111111", "positions_angstrom": [[1.001, 0.464, 6.242], [0.714, 8.959, 9.857], [0.733, 9.462, 5.615], [10.414, 1.648, 5.9], [2.584, 8.715, 11.705], [9.079, 9.995, 8.579], [3.467, 5.588, 7.454], [7.79, 6.24, 5.254], [2.524, 7.428, 5.629], [0.857, 7.606, 7.567], [3.625, 1.691, 6.705], [9.263, 5.832, 5.836], [9.569, 1.601, 12.766], [4.027, 9.456, 11.547], [6.649, 1.24, 12.345], [6.806, 3.887, 11.786], [7.177, 6.554, 11.687], [1.061, 4.887, 7.803], [0.102, 9.908, 12.211], [0.24, 6.236, 8.196], [2.949, 3.075, 7.192], [9.174, 3.035, 7.933], [0.988, 7.881, 5.964], [7.768, 5.076, 11.244], [2.135, 3.69, 11.182], [4.939, 6.402, 5.306], [7.831, 2.153, 5.876], [0.343, 1.205, 11.863], [0.085, 6.223, 9.793], [4.55, 7.909, 7.386], [5.253, 1.973, 10.192], [6.599, 3.22, 7.933], [0.977, 0.293, 7.848], [2.572, 4.368, 8.066], [6.587, 2.29, 11.19], [0.105, 10.295, 9.115], [0.217, 5.944, 11.355], [7.404, 8.948, 10.466], [10.41, 6.859, 5.244], [4.764, 4.339, 17.792], [3.802, 6.824, 6.421], [7.834, 2.301, 10.106], [9.294, 2.764, 6.31], [7.957, 4.85, 9.65], [5.089, 1.95, 6.038], [6.355, 7.77, 10.968], [2.676, 4.031, 9.672], [7.906, 3.385, 8.91], [0.774, 2.878, 11.409], [3.947, 0.714, 7.939], [4.086, 0.202, 12.554], [9.305, 6.053, 7.461], [0.136, 0.926, 10.236], [6.349, 5.993, 7.416], [1.581, 5.162, 11.8], [3.239, 1.582, 12.985], [7.565, 9.588, 8.91], [6.233, 4.165, 5.479], [0.352, 7.384, 12.085], [6.339, 5.727, 5.809], [6.504, 0.295, 8.684], [4.999, 0.686, 9.203], [0.956, 8.79, 11.456], [2.498, 0.951, 5.794], [7.126, 8.416, 7.89], [6.422, 2.822, 6.346], [9.533, 4.225, 5.584], [9.33, 5.18, 11.899], [5.612, 7.143, 9.692], [3.318, 2.97, 12.056], [4.369, 9.938, 10.054], [5.906, 7.376, 8.121], [1.868, 2.637, 19.7], [0.398, 0.755, 17.58], [6.38, 0.589, 16.954], [8.821, 7.101, 23.327], [4.909, 6.226, 16.985], [1.817, 8.356, 21.743], [0.555, 4.22, 20.023], [1.821, 0.381, 21.938], [3.57, 9.768, 22.227], [5.32, 8.356, 21.745], [5.532, 8.076, 19.69], [0.073, 5.952, 23.751], [3.57, 3.145, 23.698], [8.82, 5.629, 21.941], [0.07, 8.391, 23.7], [5.318, 3.105, 21.742], [7.066, 3.144, 23.697], [7.07, 8.394, 23.702], [3.571, 0.704, 23.751], [8.917, 4.04, 18.079], [3.262, 4.472, 20.102], [8.969, 4.312, 15.345], [3.57, 4.516, 22.227], [0.07, 9.766, 22.229], [1.176, 4.034, 15.047], [6.629, 9.879, 19.722], [0.071, 3.143, 23.696], [7.069, 0.704, 23.756], [1.821, 3.106, 21.742], [5.706, 8.426, 17.638], [1.516, 2.53, 17.66], [3.571, 5.954, 23.754], [10.089, 6.433, 19.016], [8.819, 8.356, 21.745], [5.322, 0.38, 21.937], [10.374, 8.019, 17.66], [7.021, 4.419, 20.083], [5.319, 5.63, 21.938], [3.768, 0.152, 17.328], [7.07, 9.766, 22.231], [1.312, 9.576, 17.037], [1.822, 7.101, 23.325], [5.19, 3.661, 19.571], [3.584, 7.87, 16.215], [7.459, 9.412, 17.129], [8.819, 0.38, 21.942], [3.979, 6.906, 18.811], [5.321, 1.851, 23.325], [6.868, 5.641, 17.022], [8.82, 1.852, 23.327], [5.32, 7.101, 23.327], [7.068, 5.955, 23.751], [3.812, 1.976, 19.532], [5.147, 0.561, 18.737], [6.332, 2.208, 18.854], [0.071, 0.704, 23.752], [1.821, 1.853, 23.325], [1.559, 7.852, 18.862], [3.928, 9.559, 19.764], [3.08, 8.805, 17.889], [7.069, 4.517, 22.226], [0.473, 1.145, 19.566], [0.071, 4.517, 22.226], [0.041, 7.141, 15.944], [1.609, 5.17, 17.52], [9.332, 9.94, 17.864], [8.143, 5.837, 18.75], [1.823, 5.631, 21.935], [0.015, 3.908, 16.683], [3.566, 8.395, 23.697], [8.819, 3.105, 21.743], [1.674, 5.849, 19.31], [7.043, 6.952, 19.949], [10.105, 3.54, 13.546], [4.22, 5.414, 15.385], [8.233, 10.223, 13.062], [8.292, 6.623, 15.229], [8.371, 7.575, 17.53], [9.716, 1.956, 16.561], [3.286, 3.314, 16.134], [7.357, 3.272, 16.656], [3.786, 1.757, 14.457], [7.438, 9.085, 15.19], [2.084, 6.384, 14.884], [5.251, 8.416, 11.987], [4.82, 10.125, 15.212], [1.722, 1.083, 12.799], [8.594, 2.134, 19.64]]}, "structure_after_r2SCAN": {"cell_angstrom": [10.5, 10.5, 29.0], "elements": "Si O O O O O O O O O Si Si O Si O O O O O Si O O Si Si Si O O Si O O O O O Si Si Si Si O O O Si O Si O O Si O Si O O O O O O O Si Si O O Si O Si Si O O Si O O O O O Si Hf Hf O Hf Hf O O O Hf O Hf O O O O O O O O O O O Hf Hf O O O O O O O O O O O Hf O O O Hf O Hf Hf O Hf O O Hf O Hf Hf O O Hf O O Hf O O Hf Hf O Hf O O O Hf O Hf O O Hf O Ca O Sr Sr O O Sr Ca O O Sr O Sr O Sr", "tags": "0100100000001111101000011001101000111101010101101010101100100110000111101112121222122222222111221122211212211212121112121222111221112121111212211111111111111111", "positions_angstrom": [[1.001, 0.464, 6.242], [0.748, 9.03, 9.873], [0.733, 9.462, 5.615], [10.414, 1.648, 5.9], [2.571, 8.806, 11.78], [9.079, 9.995, 8.579], [3.467, 5.588, 7.454], [7.79, 6.24, 5.254], [2.524, 7.428, 5.629], [0.857, 7.606, 7.567], [3.625, 1.691, 6.705], [9.263, 5.832, 5.836], [9.545, 1.804, 12.665], [4.013, 9.553, 11.585], [6.545, 1.405, 12.398], [6.761, 3.985, 11.746], [7.186, 6.618, 11.661], [1.061, 4.887, 7.803], [0.099, 10.032, 12.2], [0.24, 6.236, 8.196], [2.949, 3.075, 7.192], [9.174, 3.035, 7.933], [0.988, 7.881, 5.964], [7.784, 5.134, 11.223], [2.142, 3.818, 11.124], [4.939, 6.402, 5.306], [7.831, 2.153, 5.876], [0.326, 1.391, 11.793], [0.055, 6.3, 9.781], [4.55, 7.909, 7.386], [5.237, 2.019, 10.157], [6.599, 3.22, 7.933], [0.977, 0.293, 7.848], [2.572, 4.368, 8.066], [6.533, 2.391, 11.186], [0.096, 10.33, 9.118], [0.211, 6.02, 11.348], [7.387, 8.993, 10.47], [10.41, 6.859, 5.244], [4.794, 5.005, 17.521], [3.802, 6.824, 6.421], [7.801, 2.324, 10.124], [9.294, 2.764, 6.31], [7.966, 4.862, 9.629], [5.089, 1.95, 6.038], [6.329, 7.821, 10.973], [2.756, 4.102, 9.641], [7.906, 3.385, 8.91], [0.783, 3.0, 11.266], [3.947, 0.714, 7.939], [4.036, 0.341, 12.545], [9.305, 6.053, 7.461], [0.088, 0.999, 10.192], [6.349, 5.993, 7.416], [1.615, 5.289, 11.703], [3.2, 1.755, 12.921], [7.565, 9.588, 8.91], [6.233, 4.165, 5.479], [0.335, 7.472, 12.078], [6.339, 5.727, 5.809], [6.504, 0.295, 8.684], [5.002, 0.709, 9.204], [0.944, 8.892, 11.481], [2.498, 0.951, 5.794], [7.126, 8.416, 7.89], [6.422, 2.822, 6.346], [9.533, 4.225, 5.584], [9.337, 5.236, 11.87], [5.598, 7.183, 9.693], [3.331, 3.095, 11.961], [4.346, 9.992, 10.077], [5.906, 7.376, 8.121], [1.926, 3.366, 19.456], [0.496, 1.492, 17.253], [6.434, 1.268, 16.729], [8.906, 7.88, 23.066], [4.944, 6.892, 16.746], [1.903, 9.134, 21.481], [0.666, 4.976, 19.748], [1.906, 1.159, 21.676], [3.655, 10.546, 21.965], [5.405, 9.134, 21.483], [5.56, 8.759, 19.447], [0.158, 6.73, 23.489], [3.655, 3.923, 23.436], [8.906, 6.407, 21.68], [0.156, 9.17, 23.438], [5.404, 3.883, 21.48], [7.151, 3.922, 23.436], [7.155, 9.172, 23.441], [3.657, 1.483, 23.49], [9.003, 4.68, 17.87], [3.363, 5.229, 19.857], [9.024, 5.006, 15.198], [3.656, 5.295, 21.965], [0.156, 10.544, 21.968], [1.243, 4.721, 14.834], [6.713, 10.57, 19.366], [0.156, 3.921, 23.434], [7.154, 1.482, 23.494], [1.906, 3.884, 21.48], [5.725, 9.063, 17.395], [1.598, 3.302, 17.423], [3.656, 6.732, 23.492], [10.18, 7.133, 18.74], [8.905, 9.134, 21.483], [5.407, 1.158, 21.676], [10.433, 8.751, 17.413], [7.084, 5.157, 19.82], [5.404, 6.409, 21.676], [3.822, 0.85, 17.106], [7.155, 10.545, 21.97], [1.372, 10.291, 16.764], [1.907, 7.879, 23.063], [5.248, 4.377, 19.323], [3.605, 8.526, 16.001], [7.501, 10.097, 17.007], [8.904, 1.158, 21.68], [3.99, 7.603, 18.6], [5.406, 2.63, 23.063], [6.927, 6.332, 16.858], [8.905, 2.63, 23.065], [5.405, 7.88, 23.066], [7.154, 6.733, 23.49], [3.877, 2.712, 19.309], [5.189, 1.289, 18.496], [6.398, 2.929, 18.607], [0.156, 1.482, 23.49], [1.907, 2.631, 23.063], [1.598, 8.618, 18.642], [4.001, 10.283, 19.535], [3.123, 9.52, 17.649], [7.154, 5.295, 21.965], [0.526, 1.892, 19.265], [0.156, 5.295, 21.964], [0.094, 7.812, 15.73], [1.759, 5.945, 17.257], [9.402, 10.727, 17.56], [8.226, 6.534, 18.553], [1.908, 6.409, 21.673], [0.142, 4.704, 16.511], [3.652, 9.173, 23.435], [8.905, 3.884, 21.481], [1.797, 6.614, 19.059], [7.111, 7.689, 19.705], [10.076, 3.641, 13.761], [4.344, 6.092, 15.105], [8.236, 10.421, 12.921], [8.347, 7.272, 15.049], [8.444, 8.289, 17.344], [9.996, 2.687, 16.036], [3.386, 3.937, 15.803], [7.382, 4.013, 16.481], [3.729, 2.089, 14.362], [7.435, 9.658, 15.067], [2.133, 7.058, 14.634], [5.244, 8.504, 11.991], [4.98, 10.634, 15.039], [1.686, 1.252, 12.746], [8.639, 2.783, 19.441]]}, "run_times": ["melt and quench of 2 cells with the learned potential PET-MAD, 64 runs (160 atoms): 2,532 to 5,174 s each on 4 vCPUs (AMD EPYC, Intel Xeon).", "r²SCAN relaxation, 127 runs (160 atoms): 103 to 1,049 s each on 16 vCPUs (AMD EPYC, Intel Xeon).", "HSE06 single point, 4 runs (160 atoms): 415 to 643 s each on 16 vCPUs (AMD EPYC)."]}